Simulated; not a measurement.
{"reaction": "Cu(dmp)2 → Cu(dmp) + dmp", "what": "Loss of dmp from bis(3-dimethylaminopropyl)copper as a radical, in the gas", "ligands": {"dmp": "3-dimethylaminopropyl"}, "about": "Each species is calculated as one uncharged molecule in vacuum, in its lowest form found, whatever its form in a real solid, liquid or vapour. Molecules are chosen to fill series, and some have never been made.", "series": ["Loss of dmp from M(dmp)2 as a radical, in the gas", "Loss of X from CuX2 as a radical, in the gas"], "method": {"program": "The DFT code, in Gaussian basis sets, with all electrons and scalar relativity (X2C).", "structures": "Shapes, conformers and spins were searched with the learned potential OrbMol-v2. The lowest few of each spin were then relaxed in PBE0-D3(BJ), which also gave the harmonic vibrations. That used x2c-TZVPPall on C and H, and the energies' basis on other atoms.", "energies": "Single points on those structures, each with a search for lower electronic states, in x2c-TZVPPall (quadruple zeta from K on) with added diffuse functions, and with no counterpoise correction. Open shells are unrestricted, and so is a singlet where that lowers it. Each species has the spin that is lowest in ωB97M-V, which is the main method. ωB97M(2) is a double hybrid. Its second-order term can fail badly for a partly filled d shell, above all in the first row.", "thermal_terms": "An ideal gas at 1 bar, of rigid rotors with PBE0-D3(BJ)'s unscaled harmonic vibrations. The entropy of modes under about 100 cm⁻¹ is damped by Grimme's formula. Only one conformer counts, so entropies and free energies of floppy molecules are rough. All the methods share these terms, and the spin–orbit shift.", "charges_and_bond_orders": "Intrinsic charges and spin populations come from the DFT code's own form of intrinsic atomic orbitals, and bond orders are Wiberg–Mayer indices in similar orbitals.", "spin_orbit_coupling": "Only degenerate radicals' first-order lowering is counted, from their PBE0 orbitals, or for a free atom from the DFT code's built-in PBE atom."}, "check_against_measurements": "This reaction counts as unchecked, as the check had too few cases like it. On 30 measured transition metals' bond enthalpies (nearly all to F, Cl or methyl, and none of them to Zr or Hf), ωB97M-V is off by a mean of 18 kJ/mol (4.8%), and passes the marks that were set beforehand.", "check_of_the_search": "Of 139 random reactions that were searched again, with 2.5 times the effort and other random starts, 0 of 263 species and 2 of 32 saddles came out over 4 kJ/mol lower. The largest fall in a barrier was 41 kJ/mol (13%). The reaction enthalpies moved by a mean of 0.1 kJ/mol (0.04%). That leaves out 1 whose repeat hadn't ended.", "products_less_reactants": {"enthalpy_at_298_K_kJ_per_mol": {"ωB97M-V": 203.2, "PBE0-D3(BJ)": 200.9, "r²SCAN-D4": 214.3, "ωB97M(2)": 199.5}, "agreement": "The 4 values agree on its sign. They span 15 kJ/mol, or 7% of ωB97M-V's.", "its_parts_kJ_per_mol": {"ωB97M-V electronic energy": 215.4, "spin–orbit shift": 0.0, "PBE0-D3(BJ) zero-point energy": -15.7, "heating to 298 K": 3.5}, "PBE0-D3(BJ)_entropy_at_298_K_J_per_mol_K": 230, "ωB97M-V_Gibbs_energy_at_1_bar_kJ_per_mol": {"298 K": 135, "500 K": 88, "700 K": 41}, "D3(BJ)_dispersion's_part_of_PBE0's_value_kJ_per_mol": 27.8}, "the_broken_bond_in_PBE0-D3(BJ)": {"ligand": "dmp", "binds": "by 2 of its 2 possible donor atoms", "distances_Å": {"Cu–C": 1.993, "Cu–N": 2.198}, "sum_of_those_bonds'_orders": 0.68, "ligand's_intrinsic_charge_e": -0.48, "ligand's_Bader_charge_e": -0.39, "electronic_energy_to_part_the_unrelaxed_fragments_kJ_per_mol": 284, "their_relaxation_afterwards_kJ_per_mol": {"the rest": -21, "the ligand": -49}}, "ceilings_on_the_rate": {"method": "A rough ceiling, as no path was searched: the equilibrium constant, times the rate at which the two products would rejoin if every collision of hard spheres 5 Å across did so, and at most kT/h. A barrier to rejoining, a change of spin or the need to line up makes the real rate lower, perhaps by powers of ten. It's the forward rate alone, in the high-pressure limit, so a small molecule at a reactor's pressure can be far slower, and a surface far faster. The rates aren't checked against measurements, and an error of 10 kJ/mol changes one 8-fold at 300 °C. The methods share their entropies, whose error can be tenfold too, and isn't in the spread.", "200 °C": {"log10_of_the_rate_per_s": {"ωB97M-V": -0.7, "PBE0-D3(BJ)": -0.4, "r²SCAN-D4": -1.9, "ωB97M(2)": -0.3}, "spread_across_methods_in_powers_of_ten": 1.6, "in_ωB97M-V": {"set_by": "the products' parting", "ΔH_kJ_per_mol": 202, "log10_of_the_prefactor_of_exp(−ΔH/RT)_per_s": 21.7}}, "300 °C": {"log10_of_the_rate_per_s": {"ωB97M-V": 3.2, "PBE0-D3(BJ)": 3.4, "r²SCAN-D4": 2.2, "ωB97M(2)": 3.6}, "spread_across_methods_in_powers_of_ten": 1.3, "in_ωB97M-V": {"set_by": "the products' parting", "ΔH_kJ_per_mol": 202, "log10_of_the_prefactor_of_exp(−ΔH/RT)_per_s": 21.6}}, "400 °C": {"log10_of_the_rate_per_s": {"ωB97M-V": 6.0, "PBE0-D3(BJ)": 6.1, "r²SCAN-D4": 5.1, "ωB97M(2)": 6.2}, "spread_across_methods_in_powers_of_ten": 1.1, "in_ωB97M-V": {"set_by": "the products' parting", "ΔH_kJ_per_mol": 201, "log10_of_the_prefactor_of_exp(−ΔH/RT)_per_s": 21.5}}}, "species": [{"species": "Cu(dmp)2", "name": "bis(3-dimethylaminopropyl)copper", "formula": "C10H24CuN2", "spin": "doublet", "⟨S²⟩_in_ωB97M-V": 0.754, "starts_relaxed": {"by the learned potential": 32, "by DFT, until clearly higher": 3}, "in_PBE0-D3(BJ)": {"bonds_to_the_centre": [{"ligand": "dmp", "count": 2, "binds": "by 2 of its 2 possible donor atoms", "distances_Å": {"Cu–C": 1.992, "Cu–N": 2.196}, "sum_of_those_bonds'_orders": 0.68, "ligand's_intrinsic_charge_e": -0.48}], "angles_degrees": {"C–Cu–C": [178], "C–Cu–N": [85, 95, 96], "N–Cu–N": [179]}, "centre's_charge_e": {"intrinsic": 0.97, "Bader": 0.78}, "centre's_intrinsic_spin_population": 0.59, "dipole_moment_D": 0.12, "highest_filled_level_eV": -4.52, "orbital_gap_eV": 3.64, "zero_point_energy_kJ_per_mol": 879.8, "entropy_at_298_K_J_per_mol_K": 529, "strongest_harmonic_infrared_bands_[cm⁻¹,km/mol]": [[2980, 169], [2991, 382], [3006, 255], [3055, 69], [3078, 88]], "atoms_Å": "Cu 0.000 0.000 0.000; C -1.252 0.467 1.478; C -1.287 -0.657 2.503; C -1.207 -1.988 1.784; N -0.060 -2.015 0.870; C -0.191 -3.082 -0.107; C 1.195 -2.152 1.593; H -2.248 0.570 1.022; H -1.047 1.426 1.967; H -0.448 -0.567 3.202; H -2.188 -0.665 3.131; H -2.104 -2.110 1.170; H -1.161 -2.846 2.473; H 0.655 -3.059 -0.791; H -1.105 -2.940 -0.684; H -0.232 -4.068 0.379; H 1.320 -1.323 2.288; H 2.022 -2.132 0.885; H 1.227 -3.094 2.158; C 1.189 -0.484 -1.525; C 1.725 0.779 -2.184; C 0.637 1.834 -2.196; N 0.083 2.025 -0.850; C 1.004 2.756 0.006; C -1.199 2.705 -0.901; H 0.565 -1.030 -2.248; H 2.011 -1.161 -1.268; H 2.596 1.157 -1.639; H 2.068 0.635 -3.217; H -0.184 1.485 -2.829; H 0.980 2.798 -2.603; H 1.949 2.220 0.087; H 0.574 2.847 1.002; H 1.203 3.762 -0.393; H -1.105 3.705 -1.348; H -1.900 2.121 -1.497; H -1.601 2.804 0.106"}}, {"species": "Cu(dmp)", "name": "(3-dimethylaminopropyl)copper", "formula": "C5H12CuN", "spin": "singlet", "spins_tried": ["singlet", "triplet"], "starts_relaxed": {"by the learned potential": 30, "by DFT, until clearly higher": 2}, "in_PBE0-D3(BJ)": {"bonds_to_the_centre": [{"ligand": "dmp", "count": 1, "binds": "by 2 of its 2 possible donor atoms", "distances_Å": {"Cu–C": 1.921, "Cu–N": 2.207}, "sum_of_those_bonds'_orders": 0.9, "ligand's_intrinsic_charge_e": -0.41}], "angles_degrees": {"C–Cu–N": [96]}, "centre's_charge_e": {"intrinsic": 0.41, "Bader": 0.3}, "dipole_moment_D": 3.66, "highest_filled_level_eV": -4.68, "orbital_gap_eV": 3.73, "zero_point_energy_kJ_per_mol": 437.5, "entropy_at_298_K_J_per_mol_K": 389, "strongest_harmonic_infrared_bands_[cm⁻¹,km/mol]": [[2975, 55], [2981, 125], [2997, 115], [3059, 35], [3085, 51]], "atoms_Å": "Cu 0.000 0.000 0.000; C -0.900 -1.525 0.746; C -2.203 -0.861 1.194; C -2.693 0.237 0.245; N -1.744 1.350 0.065; C -1.683 2.185 1.254; C -2.108 2.150 -1.092; H -0.385 -2.008 1.576; H -1.084 -2.281 -0.023; H -3.032 -1.578 1.277; H -2.084 -0.440 2.197; H -2.851 -0.204 -0.743; H -3.661 0.639 0.584; H -2.665 2.619 1.494; H -1.345 1.598 2.107; H -0.974 2.998 1.097; H -2.101 1.527 -1.987; H -3.109 2.596 -0.987; H -1.387 2.958 -1.224"}}, {"species": "dmp", "name": "3-dimethylaminopropyl radical", "formula": "C5H12N", "smiles": "[CH2]CCN(C)C", "spin": "doublet", "⟨S²⟩_in_ωB97M-V": 0.753}], "run_times": ["search over shapes, conformers and spins, with the learned potential OrbMol-v2, 3 runs (18 to 37 atoms): 28 to 189 s each on 4 vCPUs (AMD EPYC, Intel Xeon).", "PBE0-D3(BJ) relaxations and vibrations, in the DFT code (37 atoms): 804 s on 16 vCPUs (AMD EPYC).", "single points in four functionals, with PBE0's charges and bond orders, in the DFT code (37 atoms): 302 s on 16 vCPUs (AMD EPYC).", "PBE0-D3(BJ) relaxations and vibrations, in the DFT code, 2 runs (18 to 19 atoms): 72 to 248 s each on 8 vCPUs (AMD EPYC).", "single points in four functionals, with PBE0's charges and bond orders, in the DFT code, 2 runs (18 to 19 atoms): 45 to 475 s each on 8 vCPUs (AMD EPYC).", "PBE0-D3(BJ) single points of the two unrelaxed fragments, in the DFT code (19 atoms): 29 s on 8 vCPUs (AMD EPYC)."]}